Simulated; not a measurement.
{"reaction": "Sr(C5Me5)2 + H2O → Sr(C5Me5)(OH) + C5Me5H", "what": "Exchange of C5Me5 in bis(pentamethylcyclopentadienyl)strontium with H2O, in the gas", "ligands": {"C5Me5": "pentamethylcyclopentadienyl", "OH": "hydroxo"}, "about": "Each species is calculated as one uncharged molecule in vacuum, in its lowest form found, whatever its form in a real solid, liquid or vapour. Molecules are chosen to fill series, and some have never been made.", "series": ["Exchange of X in SrX2 with H2O, in the gas", "Exchange of C5Me5 in Sr(C5Me5)2 with a co-reactant, in the gas"], "method": {"program": "The DFT code, in Gaussian basis sets, with all electrons and scalar relativity (X2C).", "structures": "Shapes, conformers and spins were searched with the learned potential OrbMol-v2. The lowest few of each spin were then relaxed in PBE0-D3(BJ), which also gave the harmonic vibrations. That used x2c-TZVPPall on C and H, and the energies' basis on other atoms.", "energies": "Single points on those structures, each with a search for lower electronic states, in x2c-TZVPPall (quadruple zeta from K on) with added diffuse functions, and with no counterpoise correction. Open shells are unrestricted, and so is a singlet where that lowers it. Each species has the spin that is lowest in ωB97M-V, which is the main method. ωB97M(2) is a double hybrid.", "thermal_terms": "An ideal gas at 1 bar, of rigid rotors with PBE0-D3(BJ)'s unscaled harmonic vibrations. The entropy of modes under about 100 cm⁻¹ is damped by Grimme's formula. Only one conformer counts, so entropies and free energies of floppy molecules are rough. All the methods share these terms, and the spin–orbit shift.", "charges_and_bond_orders": "Intrinsic charges and spin populations come from the DFT code's own form of intrinsic atomic orbitals, and bond orders are Wiberg–Mayer indices in similar orbitals.", "spin_orbit_coupling": "Its shift is that of self-consistent two-component PBE0, in a triple-zeta basis with spin–orbit core potentials on heavy atoms. A light degenerate radical has its first-order lowering instead, and a free F, Cl or Br atom has its hydride's shift plus that lowering (an atom's from the DFT code's built-in PBE atom)."}, "check_against_measurements": "This reaction counts as unchecked, as the check had too few cases like it. On 30 measured exchange enthalpies (nearly all the mean, per ligand, of replacing all of a centre's halides, methyls or hydrides with HF or water), ωB97M-V is off by a mean of 5 kJ/mol (11%), and passes the marks that were set beforehand.", "check_of_the_search": "Of 139 random reactions that were searched again, with 2.5 times the effort and other random starts, 0 of 263 species and 2 of 32 saddles came out over 4 kJ/mol lower. The largest fall in a barrier was 41 kJ/mol (13%). The reaction enthalpies moved by a mean of 0.1 kJ/mol (0.04%). That leaves out 1 whose repeat hadn't ended.", "products_less_reactants": {"enthalpy_at_298_K_kJ_per_mol": {"ωB97M-V": 40.1, "PBE0-D3(BJ)": 47.5, "r²SCAN-D4": 37.1, "ωB97M(2)": 42.4}, "agreement": "The 4 values agree on its sign. They span 10 kJ/mol, or 26% of ωB97M-V's.", "its_parts_kJ_per_mol": {"ωB97M-V electronic energy": 40.1, "spin–orbit shift": 0.0, "PBE0-D3(BJ) zero-point energy": 5.9, "heating to 298 K": -5.8}, "PBE0-D3(BJ)_entropy_at_298_K_J_per_mol_K": 26, "ωB97M-V_Gibbs_energy_at_1_bar_kJ_per_mol": {"298 K": 32, "500 K": 24, "700 K": 15}, "D3(BJ)_dispersion's_part_of_PBE0's_value_kJ_per_mol": 21.2}, "barrier": {"path": "One step, in the reactant's spin, in which one molecule of the co-reactant binds to the centre, and passes a hydrogen to the leaving ligand's donor atom. No other mechanism was searched, and one may be faster. Any complex of the two reactants isn't calculated here. Where a Lewis acid meets a base such as NH3 or H2O, the barrier from their complex can be higher by 100 kJ/mol or more.", "search": "It's the lowest found in 24 tries with the learned potential OrbMol-v2, refined in PBE0-D3(BJ). Only the potential's own saddle, which lies close by, was followed downhill to both sides.", "check_against_measurements": "This kind of step is unchecked, as the check had no such case. A check on 9 measured activation energies (of β-hydride elimination from alkyls of B, Al and Ga, and of the decay of SiH4, Si2H6 and GeH4) missed its marks, as only 5 gave a saddle in PBE0. With ωB97M-V added for such saddles, 9 of the same cases give one, and ωB97M-V is off by a mean of 10 kJ/mol (6.3%), and most on Si2H6, whose saddle lies under its products. Its changes between like molecules are 83% off, and too few are clear for a verdict.", "notes": ["The saddle lies below the separate reactants, which first bind to each other.", "In enthalpy the saddle lies below the separate products, so parting those takes more than this barrier."], "from_the_separate_reactants_to_the_saddle_without_tunnelling": {"enthalpy_at_298_K_kJ_per_mol": {"ωB97M-V": -6.4, "PBE0-D3(BJ)": -10.4, "r²SCAN-D4": -26.3, "ωB97M(2)": -7.3}, "agreement": "The 4 values agree on its sign. They span 20 kJ/mol, or 312% of ωB97M-V's.", "its_parts_kJ_per_mol": {"ωB97M-V electronic energy": 2.2, "spin–orbit shift": 0.0, "PBE0-D3(BJ) zero-point energy": -3.8, "heating to 298 K": -4.7}, "PBE0-D3(BJ)_entropy_at_298_K_J_per_mol_K": -153, "ωB97M-V_Gibbs_energy_at_1_bar_kJ_per_mol": {"298 K": 39, "500 K": 70, "700 K": 101}, "D3(BJ)_dispersion's_part_of_PBE0's_value_kJ_per_mol": -10.4}, "saddle_in_PBE0-D3(BJ)": {"imaginary_wavenumber_cm⁻¹": 972, "breaking": [{"bond": "O–H", "length_Å": 1.331, "order": 0.35}, {"bond": "Sr–C", "length_Å": 2.966, "order": 0.0}], "forming": [{"bond": "C–H", "length_Å": 1.325, "order": 0.48}, {"bond": "Sr–O", "length_Å": 2.32, "order": 0.18}], "moving_hydrogen's_intrinsic_charge_e": 0.25, "centre's_intrinsic_charge_e": 1.9, "atoms_Å": "Sr 0.000 0.000 0.000; C 0.621 -3.070 2.995; C 0.256 -1.724 2.400; C 1.072 -0.549 2.703; C 2.554 -0.597 2.837; C 0.247 0.544 2.841; C 0.635 1.953 3.143; C -1.128 0.104 2.681; C -2.305 1.017 2.786; C -1.127 -1.253 2.453; C -2.300 -2.154 2.282; H 0.501 -3.076 4.083; H -0.006 -3.864 2.585; H 1.658 -3.329 2.772; H 2.999 0.399 2.846; H 2.850 -1.093 3.768; H 3.011 -1.164 2.022; H 0.345 2.229 4.162; H 0.144 2.668 2.477; H 1.710 2.107 3.057; H -2.426 1.384 3.810; H -2.203 1.902 2.152; H -3.233 0.515 2.510; H -2.172 -2.816 1.421; H -3.230 -1.601 2.147; H -2.430 -2.800 3.156; C 1.895 3.198 -0.459; C 0.815 2.403 -1.121; C -0.578 2.573 -0.933; C -1.230 3.616 -0.085; C -1.250 1.686 -1.808; C -2.732 1.596 -1.987; C -0.272 0.975 -2.545; C -0.531 -0.026 -3.626; C 1.003 1.416 -2.119; C 2.314 0.962 -2.676; H 1.601 3.540 0.536; H 2.155 4.092 -1.035; H 2.818 2.623 -0.345; H -1.403 4.541 -0.648; H -0.621 3.890 0.779; H -2.206 3.296 0.288; H -3.271 1.780 -1.054; H -3.042 0.615 -2.354; H -3.101 2.331 -2.710; H 0.211 -0.829 -3.629; H -1.513 -0.493 -3.523; H -0.503 0.433 -4.620; H 2.595 1.529 -3.571; H 3.129 1.086 -1.959; H 2.293 -0.092 -2.966; O 0.661 -2.216 -0.174; H 0.485 -2.042 1.134; H 0.983 -3.092 -0.376"}}, "rates": {"method": "Transition-state theory for this one path, with no tunnelling or recrossing, for a free precursor molecule in 100 Pa of the co-reactant. It's capped where the step or its reverse would outrun the collisions of hard spheres 5 Å across. Where the two bind by over about 90 kJ/mol, most of the precursor can be held as their complex, and reacts more slowly than this. It's the forward rate alone, in the high-pressure limit, so a small molecule at a reactor's pressure can be far slower, and a surface far faster. The rates aren't checked against measurements, and an error of 10 kJ/mol changes one 8-fold at 300 °C. The methods share their entropies, whose error can be tenfold too, and isn't in the spread.", "200 °C": {"log10_of_the_rate_per_s": {"ωB97M-V": 2.7, "PBE0-D3(BJ)": 3.0, "r²SCAN-D4": 4.2, "ωB97M(2)": 2.8}, "spread_across_methods_in_powers_of_ten": 1.5, "in_ωB97M-V": {"set_by": "the saddle", "ΔH_kJ_per_mol": -6, "log10_of_the_prefactor_of_exp(−ΔH/RT)_per_s": 2.0}}, "300 °C": {"log10_of_the_rate_per_s": {"ωB97M-V": 2.6, "PBE0-D3(BJ)": 3.0, "r²SCAN-D4": 4.5, "ωB97M(2)": 2.7}, "spread_across_methods_in_powers_of_ten": 1.8, "in_ωB97M-V": {"set_by": "the saddle", "ΔH_kJ_per_mol": -5, "log10_of_the_prefactor_of_exp(−ΔH/RT)_per_s": 2.2}}, "400 °C": {"log10_of_the_rate_per_s": {"ωB97M-V": 2.6, "PBE0-D3(BJ)": 3.0, "r²SCAN-D4": 4.2, "ωB97M(2)": 2.7}, "spread_across_methods_in_powers_of_ten": 1.5, "in_ωB97M-V": {"set_by": "the saddle", "ΔH_kJ_per_mol": -4, "log10_of_the_prefactor_of_exp(−ΔH/RT)_per_s": 2.3}}}, "species": [{"species": "Sr(C5Me5)2", "name": "bis(pentamethylcyclopentadienyl)strontium", "formula": "C20H30Sr", "spin": "singlet", "starts_relaxed": {"by the learned potential": 32, "by DFT, until clearly higher": 2}, "in_PBE0-D3(BJ)": {"bonds_to_the_centre": [{"ligand": "C5Me5", "count": 2, "binds": "by 5 of its 5 possible donor atoms", "distances_Å": {"Sr–C": [2.748, 2.748, 2.75, 2.752, 2.753]}, "sum_of_those_bonds'_orders": 0.31, "ligand's_intrinsic_charge_e": -0.96}], "angles_degrees": {"C5Me5–Sr–C5Me5": [149]}, "centre's_charge_e": {"intrinsic": 1.92, "Bader": 1.49}, "dipole_moment_D": 2.3, "highest_filled_level_eV": -5.14, "orbital_gap_eV": 4.13, "zero_point_energy_kJ_per_mol": 1156.8, "entropy_at_298_K_J_per_mol_K": 752, "strongest_harmonic_infrared_bands_[cm⁻¹,km/mol]": [[317, 160], [1473, 98], [3021, 590], [3073, 163], [3098, 143]], "atoms_Å": "Sr 0.000 0.000 0.000; C 1.469 -2.854 1.866; C 0.759 -1.565 2.132; C 1.376 -0.311 2.358; C 2.848 -0.048 2.375; C 0.359 0.630 2.650; C 0.568 2.057 3.041; C -0.886 -0.042 2.603; C -2.217 0.562 2.917; C -0.639 -1.399 2.283; C -1.665 -2.485 2.207; H 1.733 -3.373 2.794; H 0.859 -3.550 1.285; H 2.404 -2.704 1.319; H 3.079 0.989 2.124; H 3.284 -0.241 3.361; H 3.388 -0.682 1.667; H 0.665 2.169 4.127; H -0.265 2.694 2.733; H 1.476 2.473 2.600; H -2.446 0.511 3.987; H -2.265 1.618 2.638; H -3.034 0.050 2.400; H -1.373 -3.283 1.519; H -2.639 -2.110 1.880; H -1.828 -2.961 3.181; C 2.540 2.659 -0.549; C 1.388 2.016 -1.251; C 0.044 2.460 -1.227; C -0.475 3.648 -0.483; C -0.706 1.634 -2.099; C -2.154 1.799 -2.432; C 0.175 0.678 -2.662; C -0.180 -0.341 -3.698; C 1.469 0.915 -2.138; C 2.720 0.186 -2.514; H 2.229 3.155 0.373; H 3.018 3.422 -1.172; H 3.316 1.937 -0.285; H -0.431 4.559 -1.090; H 0.100 3.844 0.424; H -1.520 3.524 -0.185; H -2.725 2.207 -1.593; H -2.623 0.853 -2.718; H -2.304 2.485 -3.272; H 0.456 -1.228 -3.639; H -1.218 -0.675 -3.610; H -0.067 0.053 -4.714; H 3.231 0.661 -3.358; H 3.440 0.156 -1.692; H 2.521 -0.847 -2.812"}}, {"species": "H2O", "name": "water", "formula": "H2O", "smiles": "O", "spin": "singlet"}, {"species": "Sr(C5Me5)(OH)", "name": "hydroxo(pentamethylcyclopentadienyl)strontium", "formula": "C10H16OSr", "spin": "singlet", "starts_relaxed": {"by the learned potential": 32, "by DFT, until clearly higher": 1}, "in_PBE0-D3(BJ)": {"bonds_to_the_centre": [{"ligand": "C5Me5", "count": 1, "binds": "by 5 of its 5 possible donor atoms", "distances_Å": {"Sr–C": [2.767, 2.768, 2.772, 2.772, 2.775]}, "sum_of_those_bonds'_orders": 0.27, "ligand's_intrinsic_charge_e": -0.96}, {"ligand": "OH", "count": 1, "distances_Å": {"Sr–O": 2.155}, "bond_order": 0.35, "relaxed_force_constant_N_per_m": 210, "ligand's_intrinsic_charge_e": -0.96}], "angles_degrees": {"C5Me5–Sr–O": [177]}, "centre's_charge_e": {"intrinsic": 1.93, "Bader": 1.6}, "dipole_moment_D": 0.3, "highest_filled_level_eV": -5.38, "orbital_gap_eV": 4.32, "zero_point_energy_kJ_per_mol": 609.8, "entropy_at_298_K_J_per_mol_K": 529, "strongest_harmonic_infrared_bands_[cm⁻¹,km/mol]": [[402, 236], [500, 241], [3022, 301], [3074, 97], [3102, 122]], "atoms_Å": "Sr 0.000 0.000 0.000; C 2.215 -1.749 -2.455; C 2.215 -0.537 -1.579; C 1.800 0.762 -1.959; C 1.285 1.159 -3.306; C 2.052 1.638 -0.875; C 1.850 3.119 -0.878; C 2.623 0.879 0.176; C 3.128 1.420 1.476; C 2.723 -0.465 -0.259; C 3.354 -1.588 0.501; H 3.142 -1.832 -3.033; H 2.125 -2.674 -1.880; H 1.398 -1.735 -3.181; H 2.098 1.441 -3.985; H 0.613 2.020 -3.254; H 0.740 0.348 -3.796; H 1.015 3.421 -1.515; H 1.653 3.511 0.124; H 2.733 3.649 -1.251; H 2.563 2.295 1.807; H 3.082 0.679 2.277; H 4.175 1.735 1.404; H 2.938 -2.560 0.224; H 4.432 -1.648 0.316; H 3.232 -1.476 1.582; O -2.002 -0.312 0.733; H -2.888 -0.447 1.054"}}, {"species": "C5Me5H", "name": "pentamethylcyclopentadiene", "formula": "C10H16", "smiles": "CC1=C(C)C(C)C(C)=C1C", "spin": "singlet"}], "run_times": ["search over shapes, conformers and spins, with the learned potential OrbMol-v2, 4 runs (3 to 51 atoms): 13 to 327 s each on 4 vCPUs (AMD EPYC).", "PBE0-D3(BJ) relaxations and vibrations, in the DFT code (51 atoms): 697 s on 32 vCPUs (AMD EPYC).", "single points in four functionals, with PBE0's charges and bond orders, in the DFT code, 2 runs (51 to 54 atoms): 296 to 373 s each on 32 vCPUs (AMD EPYC).", "PBE0-D3(BJ) relaxations and vibrations, in the DFT code (3 atoms): 7 s on 4 vCPUs (AMD EPYC).", "single points in four functionals, with PBE0's charges and bond orders, in the DFT code (3 atoms): 13 s on 4 vCPUs (AMD EPYC).", "PBE0-D3(BJ) relaxations and vibrations, in the DFT code (28 atoms): 255 s on 16 vCPUs (AMD EPYC).", "single points in four functionals, with PBE0's charges and bond orders, in the DFT code (28 atoms): 183 s on 16 vCPUs (AMD EPYC).", "PBE0-D3(BJ) relaxations and vibrations, in the DFT code (26 atoms): 76 s on 8 vCPUs (AMD EPYC).", "single points in four functionals, with PBE0's charges and bond orders, in the DFT code (26 atoms): 93 s on 8 vCPUs (AMD EPYC).", "PBE0 single points without and with spin–orbit coupling, in the DFT code, 2 runs (51 to 54 atoms): 67 to 73 s each on 16 vCPUs (AMD EPYC).", "PBE0 single points without and with spin–orbit coupling, in the DFT code (3 atoms): 3 s on 4 vCPUs (AMD EPYC).", "PBE0 single points without and with spin–orbit coupling, in the DFT code, 2 runs (26 to 28 atoms): 14 to 33 s each on 8 vCPUs (AMD EPYC).", "search for the saddle point, with the learned potential OrbMol-v2 (54 atoms): 2,542 s on 4 vCPUs (AMD EPYC).", "PBE0-D3(BJ) saddle search and vibrations, in the DFT code (54 atoms): 637 s on 32 vCPUs (AMD EPYC)."]}